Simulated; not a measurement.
{"formula": "Ag5BiSe4", "space_group": "Immm", "property": "electric field gradients and quadrupole couplings", "method": {"name": "r²SCAN", "program": "dft", "known_error": "In our tests on 74 crystals, 83 quadrupole couplings of various elements lay typically 10% from the measured ones, and within 25% four times in five, though small ones can be far off."}, "notes": ["The gradients are for atoms at rest. Vzz is the tensor's principal value of largest size. A coupling is the size of eQVzz/h, for the isotope's tabulated quadrupole moment Q (Stone, IAEA, INDC(NDS)-0833, 2021, and for Bi arXiv:2503.19488). A site's number counts its element's sites in the structure's order. The gradients are calculated with harder PAW data than usual, which can change the gradients at elements other than Bi by about a tenth.", "Spin–orbit coupling is left out, which can move the gradients at and beside Bi. In our tests it moved some heavy elements' by next to nothing, and Bi's in Bi₂Se₃ by over half.", "The remaining notes are on the crystal's structure and ground state.", "The ground state's two gaps alone don't show whether spin–orbit coupling has inverted the bands.", "r²SCAN puts Cu's and Ag's filled d levels too high, so such a compound's gap is typically 0.6 to 1.1 eV too narrow, and can close.", "With spin–orbit coupling a gap in r²SCAN is usually too narrow, unless the bands are inverted, so it needn't be nearer the real one than the gap without."], "structure": {"cell": {"a": 4.201, "b": 7.877, "c": 14.607}, "sites": [["Ag", "2a", 0, 0, 0], ["Ag", "8l", 0, 0.2334, 0.3161], ["Bi", "2d", 0.5, 0, 0.5], ["Se", "4h", 0, 0.2701, 0.5], ["Se", "4j", 0.5, 0, 0.2974]], "relaxed_in": "r²SCAN", "starting_structure": "a calculated one from the Alexandria database"}, "values": {"sites": {"Ag1": {"Vzz_1e21_V_per_m2": 11.4, "asymmetry": 0.22}, "Ag2": {"Vzz_1e21_V_per_m2": -3.53, "asymmetry": 0.42}, "Bi": {"Vzz_1e21_V_per_m2": 1.92, "asymmetry": 0.6, "Vzz_axis": "along b", "isotope": "209Bi", "quadrupole_coupling_size_MHz": 19.6, "highest_NQR_line_MHz": 3.18}, "Se1": {"Vzz_1e21_V_per_m2": -7.18, "asymmetry": 0.47}, "Se2": {"Vzz_1e21_V_per_m2": -9.61, "asymmetry": 0.7}}}, "ground_state": {"method": "r²SCAN", "program": "dft", "energy_above_hull_meV_per_atom": 65, "magnetic_order": "none"}, "notes_on_the_results": {"notes": ["By Löwdin's projections, Bi's p orbital along the axis of Vzz holds 0.76 electrons, and the two across it 0.76 each on average. These counts move charge from anions to cations, so they compare only between sites with like neighbours, and to about 0.03 electron. In our tests an imbalance of under 0.2 electron followed the gradient poorly."]}, "run_times": {"this_property": ["r²SCAN single point with electric field gradients (10 atoms, 192 k-points, 800 eV cutoff): 37 s on 4 vCPUs (AMD EPYC).", "r²SCAN single point (10 atoms, 192 k-points): 27 s on 4 vCPUs (AMD EPYC).", "Together these used 4.3 vCPU-minutes."]}}